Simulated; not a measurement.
{"material": "amorphous Si₅₀Ca₄₀P₁₀ oxide", "nominal_atomic_percent": {"Ca": 15.09, "O": 62.26, "P": 3.77, "Si": 18.87}, "how_its_cells_were_made": "The learned potential PET-MAD-S 1.6 cooled 6 melts of about 101 atoms (starting temperature 3600 to 4500 K) at 78 to 98 K/ps, with its pressure corrected to DFT's, to 45% of their starting temperature, and then to 300 K in a few ps. VASP, in r²SCAN+rVV10 without spin, then relaxed each glass's atoms and volume at 0 K. Springs kept the hot anions from pairing. So fast a quench leaves more disorder than a real glass has, and the composition may really crystallise or unmix.", "cell": "Number 3 of 6. One cell's values scatter about the glass's.", "atoms_in_the_cell": {"Ca": 15, "O": 63, "P": 4, "Si": 19}, "structure": {"method": "A learned potential's quench, last relaxed in r²SCAN+rVV10 by our DFT code.", "cubic_cell_side_angstrom": 11.107, "positions_angstrom": {"Ca": [[8.96, 10.09, 10.45], [8.05, 11.07, 6.84], [3.73, 2.14, 2.61], [6.28, 2.26, 4.66], [3.27, 7.82, 1.86], [5.48, 8.05, 7.41], [4.83, 10.0, 4.17], [3.55, 0.29, 9.85], [8.9, 2.99, 0.22], [0.04, 9.59, 4.27], [10.21, 7.57, 6.78], [5.86, 6.41, 10.79], [8.61, 6.19, 1.2], [4.37, 5.46, 5.69], [7.84, 4.61, 8.11]], "O": [[7.02, 9.06, 3.45], [1.82, 7.88, 9.0], [0.97, 6.67, 1.06], [8.3, 6.28, 9.94], [10.23, 10.29, 6.5], [7.08, 7.71, 1.1], [2.09, 2.4, 6.05], [2.75, 3.96, 3.28], [3.78, 0.87, 4.82], [2.53, 6.62, 3.77], [7.73, 6.88, 7.55], [11.01, 1.33, 7.92], [9.64, 3.06, 3.48], [5.86, 0.81, 2.79], [2.75, 9.22, 3.95], [10.05, 5.44, 7.7], [1.64, 10.98, 6.42], [1.07, 8.94, 2.04], [3.44, 2.01, 0.4], [1.68, 4.08, 0.5], [0.46, 10.15, 8.78], [6.62, 4.43, 5.56], [9.92, 7.86, 1.87], [7.39, 10.29, 1.23], [6.75, 9.42, 5.94], [2.36, 9.57, 10.61], [10.47, 0.63, 3.51], [11.01, 8.64, 10.91], [4.99, 9.24, 1.94], [6.27, 1.44, 6.7], [0.29, 5.09, 3.62], [2.04, 4.94, 5.58], [6.9, 6.97, 5.03], [0.47, 5.68, 9.89], [5.05, 5.78, 1.9], [9.15, 8.42, 4.94], [5.92, 4.76, 9.29], [8.35, 1.31, 4.76], [6.76, 8.18, 9.41], [1.56, 2.01, 9.84], [10.17, 1.06, 10.54], [10.91, 3.54, 5.7], [1.07, 7.96, 5.58], [4.61, 3.43, 7.39], [1.24, 4.12, 7.89], [7.59, 0.08, 9.12], [8.42, 1.43, 2.23], [7.28, 5.32, 3.09], [6.88, 1.47, 0.25], [3.72, 0.95, 7.49], [6.97, 4.47, 0.9], [4.18, 9.28, 8.81], [7.86, 2.71, 9.31], [10.46, 3.4, 9.45], [5.41, 1.58, 9.22], [5.6, 3.49, 2.86], [3.94, 7.71, 5.68], [10.23, 4.71, 0.91], [3.82, 7.32, 10.77], [9.08, 5.28, 4.88], [9.22, 8.42, 8.84], [3.4, 3.99, 9.66], [4.17, 5.96, 7.82]], "P": [[0.17, 8.04, 1.28], [9.28, 1.52, 3.58], [8.02, 7.45, 8.96], [6.11, 4.73, 2.14]], "Si": [[0.52, 5.2, 0.33], [4.5, 4.6, 8.61], [7.56, 8.49, 4.87], [3.28, 8.34, 9.71], [7.0, 1.45, 9.69], [5.07, 1.88, 7.64], [1.9, 5.11, 3.92], [0.28, 10.96, 7.34], [2.56, 3.07, 10.68], [7.0, 0.71, 1.68], [11.06, 1.87, 9.48], [1.28, 3.72, 6.35], [10.26, 4.27, 4.42], [2.53, 7.95, 4.91], [1.03, 9.05, 9.78], [2.82, 0.97, 6.1], [11.07, 4.74, 8.68], [7.47, 5.49, 4.72], [6.56, 8.97, 1.87]]}}, "density": {"method": "The volume that VASP's r²SCAN+rVV10 gave after the learned potential's quench.", "known_error": "It was 4% from the measured density (root mean square) in 45 oxide glasses and dense films.", "g_per_cm3": 2.75}, "thermal_conductivity": {"method": "Calculated by the harmonic theory of Allen and Feldman, in r²SCAN+rVV10 without spin, by our plane-wave PAW DFT code. That relaxed the cell's atoms again at its volume, to 0.003 eV/Å, and found its force constants by perturbation theory, at 500 eV and Γ. They were interpolated to 4×4×4 wavevectors, with the long-ranged forces of the Born charges. A mode's diffusivity sums its couplings to the others by the heat flux, and we gave that sum's delta function a Gaussian's standard deviation of 1.3 meV, which is four spacings of the lower half of the modes. The modes have Bose–Einstein statistics, and the structure is frozen at every temperature. Anharmonicity, the long free paths of sound waves, any electrons' heat and a film's interfaces are left out.", "known_error": "It usually reads low, and it failed its check on films. For about 55 bulk oxide glasses at room temperature, it gave a median 0.8 of the measured value, and 0.65 to 1.1 for eight in ten. About a quarter of those were measured as diffusivities, which we multiplied by our own heat capacities. For 19 oxide and nitride films the median was 0.8 too, but that range was 0.5 to 1.6, and it predicted the changes between one laboratory's films no better than assuming none. In–Zn and In–Ga–Zn oxides read 0.45 to 0.75, and no oxide of Hf or Zr could be checked. Other temperatures are nearly unchecked, and the cold values can be much lower still, as Si₃N₄'s was at 100 K.", "at_300_k_w_per_m_k": 0.792, "along_x_y_and_z_at_300_k_w_per_m_k": [0.838, 0.825, 0.713], "by_temperature_w_per_m_k": {"100 K": 0.449, "150 K": 0.594, "200 K": 0.685, "250 K": 0.747, "300 K": 0.792, "400 K": 0.853, "500 K": 0.89, "600 K": 0.915}}, "dielectric_response": {"method": "Perturbation theory in r²SCAN+rVV10 by our DFT code, on a shifted 2×2×2 mesh, with the ions' part from the harmonic modes at Γ. One soft mode can dominate that part in a cell.", "known_error": "These weren't themselves checked against measurements. In 356 oxide cells both constants were a median 2% above those of a method in VASP, whose static constant erred by about 25% against measured oxides. That one was 1.6 to 1.8 times too high for five of nine films with much La or Zr, and only 0.4 to 0.6 of the four highest measured constants, those of Nb₂O₅, SrTa₂O₆, LaLuO₃ and a bismuth borate.", "electronic_dielectric_constant": 2.58, "static_dielectric_constant": 7.6, "mean_born_charges_e": {"Ca": 2.37, "O": -1.71, "P": 3.28, "Si": 3.12}}, "run_times": ["r²SCAN+rVV10 relaxation, perturbation theory with a field and Allen–Feldman sums in our DFT code (101 atoms): 426 s on 16 vCPUs (AMD EPYC)."]}